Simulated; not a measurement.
{"series": "The resistivity of Ge between the sites in conductors for wiring", "what_changes": "the conductor, and the site in a compound", "about": "These values are gathered from the members' own records, and the series may have further members that aren't given here. A pair of members is compared in the methods that have both. The methods disagree on it if two put it in opposite orders, each by more than any stated margin, and it's otherwise too close to tell if one is within that margin. Signs are counted likewise. A percentage is null where the mean size is within the margin. Agreement between methods doesn't show that they're right.", "quantities": [{"quantity": "the added resistivity in the dilute limit, in µΩ·cm per at.%, as a mean over directions", "methods_and_checks": ["The cold residual resistivity of a lone relaxed defect, by plane-wave PAW DFT, with no spin–orbit coupling. This method passed its lab check on elemental metals. The main method differed from the measured residual resistivities of 67 solutes and vacancies, in 12 elemental metals, by 30% on average, where our limit for passing is 35%. The 6 vacancies were off by a factor of 1.6 on average (5 too high), and the 12 solutes in cobalt by a factor of 1.6 on average (11 too low). The worst was a magnetic solute, too low by a factor of 4.9 in r²SCAN, but within a quarter in three other functionals. The main method differed from 6 less certain values, among them Ru's only two, by a factor of 2.3 on average. We found no measurement for Rh, Ir or a compound."], "members": [{"member": "CoSi2: Ge as an extra atom that has pushed Co off its site", "note": "A host atom has moved 2.32 Å from its site, so the method is less reliable for it. In r²SCAN it lies 0.4 eV above two separate defects, Ge on the Co site and an extra Co atom, so it's probably only metastable against parting into those.", "r²SCAN": 16.3, "PBEsol": 16.2, "RPBE": 16.6, "LAK": 16.5}, {"member": "NiSi2: Ge as an extra atom that has pushed Si off its site", "note": "By our own energies silicon separates from this compound before it reaches its exact composition. Even beside silicon, Ni would occupy more than 2% of the Si sites at 400 °C in r²SCAN and RPBE, though not in PBEsol, so the real crystal may never be dilute in its defects. A host atom has moved 2.20 Å from its site, so the method is less reliable for it. Its r²SCAN energy of formation is about 0.3 eV lower than in the small cell, and so may not have converged.", "r²SCAN": 26.2, "PBEsol": 23.9, "RPBE": 22.9, "LAK": 27.5}], "agreement": {"margin": 0.1, "all methods": {"on_each_member's_sign": {"agree": 2, "disagree": 0}, "on_each_pair's_order": {"agree": 1, "disagree": 0}}, "PBEsol against r²SCAN": {"on_each_member's_sign": {"agree": 2, "disagree": 0}, "on_each_pair's_order": {"agree": 1, "disagree": 0}, "mean_difference": -1.2, "mean_absolute_difference_as_percent_of_the_mean_size": 5.6, "mean_absolute_difference_in_changes_between_members_as_percent_of_their_mean_size": 22.2}, "RPBE against r²SCAN": {"on_each_member's_sign": {"agree": 2, "disagree": 0}, "on_each_pair's_order": {"agree": 1, "disagree": 0}, "mean_difference": -1.5, "mean_absolute_difference_as_percent_of_the_mean_size": 8.5, "mean_absolute_difference_in_changes_between_members_as_percent_of_their_mean_size": 36.4}, "LAK against r²SCAN": {"on_each_member's_sign": {"agree": 2, "disagree": 0}, "on_each_pair's_order": {"agree": 1, "disagree": 0}, "mean_difference": 0.75, "mean_absolute_difference_as_percent_of_the_mean_size": 3.5, "mean_absolute_difference_in_changes_between_members_as_percent_of_their_mean_size": 11.1}}}]}